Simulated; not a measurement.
{"formula": "La5Si2P2", "space_group": "Cmce", "property": "Bader charges", "method": {"name": "r²SCAN+rVV10, with Bader's analysis of the density", "program": "our DFT code", "known_error": "In our tests on over 100 crystals, our DFT code's and VASP's mean charges of an element differed by 0.01 e in the median, and by about 0.3 e at most, in perchlorates, where our DFT code's match a calculation with all the electrons."}, "notes": ["Sites are numbered by element in the order of the structure's list, and are given only where an element's atoms differ by 0.05 e or more.", "A Bader charge is not an oxidation state: in a salt it's usually smaller, and in an alloy it also counts how the atoms share the space.", "Our own script averages the atoms' charges, and gives any maximum of the density on a bond between two like atoms of a non-metal or metalloid to those atoms.", "Electrons between the atoms, as in an electride, count as an atom's unless the density has a maximum there."], "caution": "The crystal's structure or ground state is in some doubt; see the notes after the results.", "values": {"mean_charges_e": {"La": 1.35, "Si": -1.58, "P": -1.8}, "charges_of_unlike_sites_e": {"La1": 1.23, "La2": 1.38}, "mean_basin_volumes_Å3": {"La": 23.9, "Si": 29.2, "P": 31.3}}, "structure": {"cell": {"a": 15.098, "b": 7.925, "c": 8.039}, "sites": [["La", "4a", 0, 0, 0], ["La", "16g", 0.1428, 0.1762, 0.3305], ["Si", "8f", 0, 0.1107, 0.6109], ["P", "8d", 0.2, 0, 0]], "relaxed_in": "r²SCAN+rVV10", "starting_structure": "a calculated one from the Alexandria database"}, "ground_state": {"method": "r²SCAN+rVV10", "program": "our DFT code", "energy_above_hull_meV_per_atom": 14, "magnetic_order": "ferromagnetic", "kind_of_order_is_decided_in_this_method": false}, "notes_on_the_results": {"notes": ["The remaining notes are on the crystal's structure and ground state.", "The magnetic order is undecided, since the lowest states are too close to rank with confidence. DFT often gives a metal weak moments that the real one lacks, so this one's may not be real."]}, "run_times": {"this_property": ["Our DFT code, r²SCAN+rVV10 single point with Bader charges (18 atoms, 200 k-points, spin-polarised): 78 s on 16 vCPUs (AMD EPYC)."]}}